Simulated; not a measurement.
{"formula": "VN", "space_group": "Fm-3m", "property": "magnetocrystalline anisotropy and orbital moments", "method": {"name": "r²SCAN with spin–orbit coupling, in the projected form, by second variation, summed by tetrahedra", "program": "dft", "known_error": "On 20 ferromagnetic metals in our tests, given their measured structures and orders, it had the measured easy direction for 16 and the anisotropy constant within a factor of two for 10, but another order can reverse its sign. r²SCAN has no unique form for spins that can tilt. On 60 random magnets with small cells, in the DFT code but with smearing, older PAW data and coarser k-meshes, the spin–orbit part in its multicollinear form, which we trust less, differed from the projected form's by a median of 21%, and had the other sign for 6. In the projected form, second variation came within 10% of self-consistent runs for 56 of the 58 of those that had both."}, "notes": ["The anisotropy is for 0 K, and includes the dipolar energy. We haven't tested the orbital moments against measurements.", "The remaining notes are on the crystal's structure and ground state.", "A real form can lie above another if it is made at high pressure or temperature. DFT can also misrank two forms, as r²SCAN puts rutile above anatase, and hcp Co above bcc.", "r²SCAN can give a metal moments that are too large, or that the real one lacks, and can choose the wrong order."], "caution": "The crystal's structure or ground state is in some doubt; see the notes after the results.", "values": {"anisotropy_constant_MJ_per_m3": -0.13, "anisotropy_energy_meV_per_magnetic_atom": -0.015, "easy_plane_at_right_angles_to": "c", "direction_is_clear_of_the_k_point_error": true, "orbital_moments_μB": {"spins along c": {"V": -0.013}, "spins along a": {"V": -0.023}}}, "structure": {"cell": {"a": 4.148}, "sites": [["V", "4a", 0, 0, 0], ["N", "4b", 0.5, 0.5, 0.5]], "relaxed_in": "r²SCAN", "starting_structure": "a measured one from the Crystallography Open Database"}, "ground_state": {"method": "r²SCAN", "program": "dft", "energy_above_hull_meV_per_atom": 132, "magnetic_order": "antiferromagnetic"}, "notes_on_the_results": {"notes": ["In the calculated order, spins are opposed in 2/3 of the V–V pairs at 2.93 Å and in none at 4.15 Å. The real crystal's pattern can be another.", "Spin–orbit coupling is added to the collinear state by second variation. In r²SCAN the spin moments within atomic spheres are V ±1.07 μB.", "The spins lie in the plane at right angles to c. Along c they cost 0.0148 meV per magnetic atom more, so K = −0.133 MJ/m³, to within about 0.016 from the k-points and how they are summed. The order has less symmetry than the crystal, and this is for the domain whose spins are reversed by the shortest step along [011] and kept by that along [110].", "In meV per magnetic atom, the energy along a less that along c is made of −0.0016 from spin–orbit coupling in second variation with smearing, +0.0016 from removing the smearing and −0.0148 from the dipolar fields between the atoms (without a sample's shape). Half the change in each element's spin–orbit energy is V −0.0016, N +0.0001. That splits what two elements cause together equally between them, and would add up to the first part if second order were exact. The shares leave out what removing the smearing adds, so they are at best a rough guide to which element causes the anisotropy.", "Orbital moments are means over a site's atoms, projected on orthogonalised (Löwdin) atomic orbitals, in second variation, and positive where parallel to the atom's spin.", "The dipolar part is summed over the spin density of the run without spin–orbit coupling. It leaves out each atom's field on itself, taking an atom to be all the points that lie nearest to it. With touching spheres as the atoms, it would be −0.0142 meV per magnetic atom, in place of −0.0148.", "In its projected form, r²SCAN sees the spin density only along the direction that is being tested, so a tilt of the spins away from that direction has no exchange field.", "The finest k-mesh has 12,168 points. The directions' energies are summed on it by tetrahedra, which have no smearing but converge more slowly with the k-mesh. The density, the spin and orbital moments and the elements' shares have a Gaussian smearing of 0.1 eV. The PAW data and the cutoff, of 561 eV, are the defaults of the DFT code.", "The remaining notes are on the crystal's structure and ground state.", "The crystal lies 132 meV per atom above another structure of this formula, one from the Materials Project in space group P-6m2.", "In its magnetic order, a distortion strains the crystal by up to 2.0%, which is averaged out in the structure that is given."]}, "run_times": {"this_property": ["r²SCAN single point (4 atoms, 1,521 k-points, spin-polarised): 10 s on 4 vCPUs (Intel Xeon).", "NumPy and SciPy, dipolar sum over the spin density: 2 s on 4 vCPUs (Intel Xeon).", "r²SCAN single point with force-theorem magnetic anisotropy, continued from the converged state (4 atoms, 1,521 k-points, 12,168-point k-mesh for the non-self-consistent bands, spin-polarised): 76 s on 4 vCPUs (Intel Xeon).", "Together these used 5.9 vCPU-minutes."]}}